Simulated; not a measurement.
{"formula": "Gd2CoGe2", "space_group": "C2/m", "property": "plasma frequency and Fermi velocity", "method": {"name": "r²SCAN", "program": "The DFT code and BoltzTraP2 26.3.1", "known_error": "In our tests on 28 metals, its plasma frequencies missed the measured ones by 13% in the median and were mostly too high, most of all in the magnets Fe and FeSn, at 1.7 and 2.6 times the measured."}, "notes": ["BoltzTraP2 interpolated the bands from 352 irreducible k-points. The sums over the Fermi surface are at 300 K, without spin–orbit coupling. The plasma frequency is Drude's, unscreened. All electrons are taken to have one mean free path λ, which isn't calculated. Correlations that make electrons heavier are left out.", "These are the figures of the magnetic order that is given, and can change much with that order.", "The remaining notes are on the crystal's structure and ground state.", "r²SCAN can give a metal moments that are too large, or that the real one lacks, and can choose the wrong order."], "values": {"plasma_frequency_eV": 2.31, "rms_fermi_velocity_1e5_m_per_s": 2.77, "resistivity_times_mean_free_path_1e-16_ohm_m2": 28.5, "lowest_plasma_frequency_eV": 1.72, "highest_plasma_frequency_eV": 2.9, "resistivity_times_mean_free_path_along_best_axis_1e-16_ohm_m2": 18.6, "resistivity_times_mean_free_path_along_worst_axis_1e-16_ohm_m2": 51.3, "spin_polarisation_of_current_percent": -8}, "structure": {"cell": {"a": 10.622, "b": 4.243, "c": 10.345, "beta": 119.15}, "sites": [["Gd", "4i", 0.0039, 0, 0.3293], ["Gd", "4i", 0.1865, 0, 0.0994], ["Co", "4i", 0.2748, 0, 0.6269], ["Ge", "4i", 0.3471, 0, 0.4315], ["Ge", "4i", 0.4954, 0, 0.1283]], "relaxed_in": "r²SCAN", "starting_structure": "a calculated one from the Open Quantum Materials Database"}, "ground_state": {"method": "r²SCAN", "program": "dft", "energy_above_hull_meV_per_atom": 0, "magnetic_order": "ferrimagnetic", "kind_of_order_is_decided_in_this_method": null}, "notes_on_the_results": {"notes": ["The plasma frequency is 2.90 eV along b, 2.16 at 9° from a and 1.72 at 9° from the normal to the ab plane, with a root mean square of 2.31.", "The resistivity times λ is 18.6 × 10⁻¹⁶ Ω m² along b, 31.3 at 10° from a and 51.3 at 10° from the normal to the ab plane, with a harmonic mean of 28.5.", "The mean plasma frequency is 1.57 eV for the majority spin and 1.70 eV for the minority spin, which add in squares. In these sums the two spins have 0.39 and 0.15 states per eV and atom, with root-mean-square velocities of 2.22 and 3.83 × 10⁵ m/s. With one relaxation time, the current's spin polarisation is 8%, in favour of the minority spin.", "The remaining notes are on the crystal's structure and ground state.", "The search for the ground state also went on from the structure and moments of another calculation of this crystal, which had ended lower than its usual starts, and whose times aren't counted here. That calculation began from its own structure, in space group C2/m, which may have been a measured one.", "Another kind of magnetic order may lie about as low."]}, "run_times": {"this_property": ["r²SCAN single point with band energies, 3 runs (10 atoms, 480 k-points, spin-polarised): from 2.5 min (bands at 124 k-points) to 4.5 min (bands at 352 k-points) on 4 vCPUs (Intel Xeon), summing to 11 min.", "BoltzTraP2, band interpolation and Boltzmann transport, 2 runs (10 atoms): 5 s (11 bands, 124 irreducible k-points) and 5 s (10 bands, 352 irreducible k-points) on 4 vCPUs (Intel Xeon).", "Together these used 44 vCPU-minutes."]}}